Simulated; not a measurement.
{"formula": "FeCo4Zn", "space_group": "Cmmm", "property": "band gap", "method": {"name": "HSE06, without phonons or spin–orbit coupling", "program": "dft", "known_error": "In our tests HSE06 closed several narrow gaps, of up to 0.3 eV, and an optical one of 0.75 eV. A zero can also be false where the real crystal has a lower symmetry."}, "notes": ["The remaining notes are on the crystal's structure and ground state.", "r²SCAN puts the magnetic metals Cr, Fe and Co too low in energy beside many of their compounds, so one that has been made can seem unstable, most of all where that element is among its competing phases.", "r²SCAN can give a metal moments that are too large, or that the real one lacks, and can choose the wrong order."], "caution": "The crystal's structure or ground state is in some doubt; see the notes after the results.", "values": {"band_gap_eV": 0.0}, "structure": {"cell": {"a": 3.987, "b": 8.603, "c": 3.984}, "sites": [["Fe", "2a", 0, 0, 0], ["Co", "4i", 0, 0.3286, 0], ["Co", "4j", 0, 0.175, 0.5], ["Zn", "2c", 0.5, 0, 0.5]], "relaxed_in": "r²SCAN", "starting_structure": "a calculated one from the Alexandria database"}, "ground_state": {"method": "r²SCAN", "program": "dft", "energy_above_hull_meV_per_atom": 41, "band_gap_eV": 0.0, "magnetic_order": "ferromagnetic"}, "notes_on_the_results": {"notes": ["Neither spin has a gap at the Fermi level in HSE06.", "The remaining notes are on the crystal's structure and ground state.", "The crystal's relaxation moved far from the starting structure."]}, "run_times": {"this_property": ["HSE06 single point with band energies (6 atoms, 256 k-points, bands at 7 k-points, spin-polarised): 36 s on 16 vCPUs (AMD EPYC).", "HSE06 single point (6 atoms, 256 k-points, spin-polarised): 40 s on 16 vCPUs (AMD EPYC).", "Together these used 20 vCPU-minutes."]}}